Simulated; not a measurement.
{"formula": "K4TcO4", "space_group": "C2/m", "property": "band gap", "method": {"name": "HSE06, without phonons or spin–orbit coupling", "program": "dft", "known_error": "In our one test on a magnet of a 4d or 5d metal HSE06's gap was about 2 eV wider than the measured one, and in 44 magnetic insulators of 3d metals it missed by 0.7 eV on average."}, "notes": ["Whether the gap is direct is judged in the zone of the magnetic cell, which is twice as large as the crystal's primitive cell and folds its bands.", "An atomic sphere holds only a third to three quarters of a 4d or 5d ion's spin.", "The remaining notes are on the crystal's structure and ground state.", "r²SCAN can choose the wrong magnetic order, or give one to a crystal that really has none."], "caution": "Some of these results are doubtful; see the notes after them.", "values": {"band_gap_eV": 1.78, "gap_type": "indirect", "least_direct_gap_eV": 1.82, "sizes_of_the_largest_moments_within_atomic_spheres_μB": {"Tc": 0.48}}, "structure": {"cell": {"a": 9.255, "b": 6.328, "c": 6.171, "beta": 106.8}, "sites": [["K", "4i", 0.1938, 0, 0.5796], ["K", "4i", 0.3781, 0, 0.1348], ["Tc", "2a", 0, 0, 0], ["O", "8j", 0.1064, 0.2133, 0.1955]], "relaxed_in": "r²SCAN", "starting_structure": "a calculated one from the Open Quantum Materials Database"}, "ground_state": {"method": "r²SCAN", "program": "dft", "energy_above_hull_meV_per_atom": 31, "band_gap_eV": 0.52, "magnetic_order": "antiferromagnetic", "kind_of_order_is_decided_in_this_method": false}, "notes_on_the_results": {"notes": ["HSE06 can hold up moments and open a false gap in a compound of a 4d or 5d metal that is really a metal, as many ruthenates and molybdates are.", "The remaining notes are on the crystal's structure and ground state.", "The magnetic order is undecided, since the lowest states are too close to rank with confidence.", "The gap depends on the order: in r²SCAN and on the same k-points, another state, with a net moment of 1.0 μB per formula unit, has a gap that is 0.13 eV narrower."]}, "run_times": {"this_property": ["HSE06 single point with band energies (18 atoms, 30 k-points, bands at 5 k-points, spin-polarised): 87 s on 16 vCPUs (Intel Xeon)."]}}